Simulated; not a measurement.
{"formula": "AgCoAsO4", "space_group": "I-4", "property": "magnetic ground state among collinear orders", "method": {"name": "r²SCAN+U (U = 2.3 eV on Co)", "program": "dft", "known_error": "On oxides and halides with a U in our tests, it told rightly whether a magnet has a net moment or is an antiferromagnet in 158 of 184, missed measured ordered moments by 0.3 μB on average, and gave an order to 10 of 11 that really have none. Its competing phases and elements may have used any of our builds. Put on one zero, their energies agreed within 0.13 meV per atom in nine of ten, but about one magnetic run in fifty ended in another state."}, "notes": ["The moments are spins alone, and a site's is that within a sphere whose radius is about 0.4 of its atom's shortest bond.", "In our tests on oxides, the gap in r²SCAN with a U missed measured ones by 0.5 eV on average, and was about as often too wide as too narrow."], "caution": "Some of these results are doubtful; see the notes after them.", "values": {"magnetic_order": "ferromagnetic", "kind_of_order_is_decided_in_this_method": false, "net_moment_μB_per_formula_unit": 3.0, "magnetisation_T": 0.33, "site_moments_μB": {"Co": 2.53, "O": 0.04}, "list_of_orders": [{"order": "parallel spins", "energy_meV_per_magnetic_atom": 0}, {"order": "spins opposed in half of the Co–Co pairs at 5.34 Å", "energy_meV_per_magnetic_atom": 0.2}, {"order": "spins opposed in 2/3 of the Co–Co pairs at 5.34 Å", "energy_meV_per_magnetic_atom": 0.5}, {"order": "no moments", "energy_meV_per_magnetic_atom": 3774}]}, "structure": {"cell": {"a": 5.338, "c": 7.539}, "sites": [["Ag", "2a", 0, 0, 0], ["Co", "2b", 0, 0, 0.5], ["As", "2c", 0, 0.5, 0.25], ["O", "8g", 0.1535, 0.2845, 0.3741]], "relaxed_in": "r²SCAN+U (U = 2.3 eV on Co)", "starting_structure": "a calculated one from the Alexandria database"}, "ground_state": {"method": "r²SCAN+U", "program": "dft", "energy_above_hull_meV_per_atom": 29}, "notes_on_the_results": {"notes": ["By their coarse meshes of k-points, the list's energies can be several meV off.", "The lowest orders that were compared lie within 1 meV per magnetic atom of each other, so in this method the crystal would order only below about 10 K, if at all, unless other pairs of spins couple more strongly.", "The magnetic order is undecided, since the lowest states are too close to rank with confidence. One of them has opposed spins and no net moment, and the values are for another.", "This is the lowest state found from five collinear starts. The list's distances and energies, per Co, are from rougher runs with fewer k-points, on the structure relaxed from parallel spins. With the full k-points, and relaxed only where that promised a gain, the best other state lies 0.2 meV per Co higher. The gap depends on the order: in r²SCAN+U and on the same k-points, another state, with opposed spins and no net moment, has a gap that is 0.10 eV wider. In the list, the state at +3774 is a metal.", "The electrons with a U may settle in several states, and this is the lowest that a search found in this cell."]}}